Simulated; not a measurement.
{"formula": "Li6MgO4", "space_group": "P4_2/nmc", "property": "refractive index and optical absorption", "method": {"name": "r²SCAN by independent particles, moved to HSE06's gap, without excitons, local fields, phonons or spin–orbit coupling", "program": "dft", "known_error": "In our tests on 54 crystals with direct gaps over 1.2 eV, it missed the refractive index measured below the gap by 3% on average, while Abbe numbers were about a quarter too high, and absorption near the edge was often only half the measured."}, "notes": ["The onsets rest on HSE06's gap, which is too narrow in such oxides, and leave out excitons, which lower a real edge and so take back some of that error: little of it in MgO, and more than all of it in cubic Li₂O.", "The remaining notes are on the crystal's structure and ground state.", "The gap in r²SCAN is typically 20 to 30% too narrow, by our tests."], "structure": {"origin_choice": 2, "cell": {"a": 6.508, "c": 4.613}, "sites": [["Li", "4d", 0.25, 0.25, 0.204], ["Li", "8f", 0.5329, 0.4671, 0.25], ["Mg", "2a", 0.75, 0.25, 0.75], ["O", "8g", 0.25, 0.0106, 0.465]], "relaxed_in": "r²SCAN", "starting_structure": "a calculated one from the Alexandria database"}, "values": {"refractive_index_at_long_wavelengths": 1.62, "electronic_permittivity": 2.63, "refractive_index_at_589_nm": 1.64, "birefringence_at_long_wavelengths": 0.007, "birefringence_at_589_nm": 0.008, "abbe_number": 48, "onset_of_direct_absorption_at_1_per_μm_eV": 6.32, "onset_above_band_gap_eV": 0.01, "onset_of_direct_absorption_at_10_per_μm_eV": 6.62, "direct_absorption_at_589_nm_per_μm": 0, "efficiency_of_an_ideal_solar_cell_0.5_μm_thick_by_direct_absorption_percent": 0.0}, "ground_state": {"method": "r²SCAN", "program": "dft", "energy_above_hull_meV_per_atom": 19, "magnetic_order": "none"}, "notes_on_the_results": {"notes": ["Every transition is moved up by 0.95 eV, which makes the least direct gap 6.32 eV, as in HSE06. That is also its band gap.", "The transition across r²SCAN's least direct gap, at Γ, is allowed: its Kane energy 2|p|²/m is 4.60 eV, as a mean over polarisations (6.9 across c and 0.00 along c). That is summed over the 2 transitions within about 0.03 eV of the lowest. Another strong transition lies only 0.06 eV higher, and isn't counted.", "The polarisations' onsets lie close together: their spread, from where one reaches 1 per μm to where all do, is 0.05 eV.", "Up to 13 eV, the mean ε₂, smoothed by 0.1 eV, has peaks of 3.8 at 8.8 eV and 2.1 at 12.3 eV."]}, "run_times": {"this_property": ["HSE06 single point with band energies (22 atoms, 36 k-points, bands at 4 k-points): 12 s on 16 vCPUs (Intel Xeon).", "r²SCAN single point with independent-particle optics (22 atoms, 90 k-points, 45-point k-mesh for the optics, 103 bands, k·p interpolation between the k-points): 37 s on 4 vCPUs (Intel Xeon).", "r²SCAN single point with independent-particle optics (22 atoms, 90 k-points, 1 k-point for the optics, 35 empty bands): 9 s on 4 vCPUs (Intel Xeon).", "Together these used 6.3 vCPU-minutes."]}}